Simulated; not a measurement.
{"formula": "YTe3", "space_group": "Cmcm", "property": "sound speeds, the Debye temperature, and rough estimates of the thermal conductivity", "method": {"name": "Christoffel's equation for sound, starting from the crystal as relaxed in revPBE", "program": "dft", "in_general": "The elastic constants, from strained cells in the ground state's own method, give the speeds and the Debye temperature. Cahill's model gives the conductivity of a glass, and Slack's formula a rough one for the crystal, with no scattering calculated and the anharmonicity guessed from Poisson's ratio. In our test on 51 measured crystals, with r²SCAN's elastic constants, Slack's was typically off by a factor of 2.6, either way. The ground state's own program gives the stresses. Our own scripts fit the elastic constants to them, and apply the published formulas."}, "caution": "Some of these results are doubtful; see the notes after them.", "structure": {"cell": {"a": 4.407, "b": 32.165, "c": 4.331}, "sites": [["Y", "4c", 0, 0.1852, 0.25], ["Te", "4c", 0, 0.2856, 0.25], ["Te", "4c", 0, 0.6067, 0.25], ["Te", "4c", 0, 0.8936, 0.25]], "relaxed_in": "revPBE", "starting_structure": "a calculated one from the Materials Project"}, "values": {"longitudinal_sound_speed_of_a_polycrystal_in_km/s": null, "shear_sound_speed_of_a_polycrystal_in_km/s": null, "Debye_mean_of_the_sound_speeds_in_km/s": null, "highest_sound_speed_in_any_direction_in_km/s": null, "lowest_sound_speed_in_any_direction_in_km/s": null, "acoustic_impedance_of_a_polycrystal_in_MRayl": null, "Debye_temperature_from_the_elastic_constants_in_K": null, "least_lattice_thermal_conductivity_at_300_K_by_Cahill's_model_in_W/(m_K)": null, "lattice_thermal_conductivity_at_300_K_by_Slack's_formula_in_W/(m_K)": null}, "notes_on_the_results": {"notes": ["Sound, from the elastic constants by the DFT code's revPBE: there are no speeds to give.", "Elastic constants in GPa (atoms relaxed under strains of about 2%, x along a and y in the plane of a and b): C₁₁ = 72.0, C₁₂ = 0.1, C₁₃ = 46.0, C₂₂ = 0.3, C₂₃ = 0.3, C₃₃ = 70.5, C₄₄ = −0.2, C₅₅ = 36.2, C₆₆ = 0.0.", "No moduli are given, since the strain ε₆ costs too little to tell whether the crystal is mechanically stable.", "A strain moves atoms by up to 0.14 Å, so a constant may depend on the strain's size."], "on_the_method": {"caveats": ["Its layers, chains or molecules are all but unbound in this functional, so its volume probably depends on where the relaxation stopped."]}}, "run_times": {"this_calculation": ["revPBE relaxation in a fixed cell for the elastic constants, 7 runs (8 atoms, 3,600 k-points): from 2.5 min (3 steps) to 9.3 min (6 steps) on 16 vCPUs, summing to 32 min.", "revPBE single point for the elastic constants (8 atoms, 3,600 k-points): 32 s on 16 vCPUs (AMD EPYC).", "Together these used 8.8 vCPU-hours."]}}